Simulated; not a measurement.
{"material": "amorphous Mg₀.₇La₀.₃O₁.₁₅ on GaN", "family": "amorphous insulators on GaN and silicon carbide", "design": {"channel": "GaN", "host": "Mg", "guest": "La", "share": 0.3, "nitrogen": 0}, "what": "one periodic stack of amorphous Mg₀.₇La₀.₃O₁.₁₅ and GaN(0001), with two interfaces", "formula": "Ga120La16Mg38H18N120O71", "method": "Quenched from the melt with the learned potential PET-MAD, and partly relaxed in r²SCAN with the channel's inner planes held. The barriers use this stack's line-up, HSE06 edges for the channel, and dielectric-dependent PBE0 edges for the vibrating glass. The channel is two mirrored halves, whose backs are capped with hydrogen and face each other across a gap.", "check_against_measurements": {"summary": "Barriers for holes were compared with 18 photoemission values from three groups, mostly of simple oxides on GaN. A change of insulator within one group's values was 0.63 eV off, against 1.03 eV for predicting no change, but among the metal oxides alone it was hardly better than predicting no change. Barriers for electrons failed the same check (1.6 eV off, no better than no change), and oxynitrides, the interface's own dipole and the other properties are unchecked.", "properties": {"barrier for holes": {"bar": "missed, with an error in a change of 0.63 eV, where 0.5 was allowed and predicting no change gives 1.03", "least_change_taken_as_resolved": "0.65 eV"}}, "failed": {"barrier for electrons": "an error in a change of 1.63 eV, against a bar of 0.50 and 1.60 for predicting no change"}}, "known_limit": "Against 12 measured cases on GaN and SiC, ten of this method's conduction edges were within about 0.8 eV, as often high as low. MgO's was about 3 eV too low, and that of an oxide of Al and Ti 1.5 eV too high. So a change in the barrier for electrons between insulators was no better than predicting none.", "caveats": ["By our own rule, a cell is partly crystallised if its cations' strongest Bragg peak is over half a perfect crystal's. Glassy ones have 0.15 to 0.4 of it, and some lie between.", "The hybrid's gaps of these glasses can miss those of real films by about 2 eV either way. Silica's is 9.9 eV against a measured 8.9 (Afanas'ev and Stesmans, 2000), and MgO's barriers on GaN are 2.3 eV for holes and 0.1 for electrons, against a measured 1.2 and 2.8 (Supardan and colleagues, 2019)."], "why_null": "On GaN, this method put the conduction edge about 3 eV too low for MgO, and 1.5 eV too high for an oxide of Al and Ti, so it gives no barrier for electrons for insulators like those.", "against_photoemission": "This very pair wasn't compared. In the check's MgO on GaN, the insulator's conduction edge over the channel's valence edge is 2.91 eV below one group's measured value, and the barrier for holes is 1.12 eV above one group's measured value. This design may miss by another amount.", "quench_ps": 13.8, "partly_crystallised": false, "strongest_bragg_peak_of_the_cations": 0.297, "barriers_ev": {"electrons": null, "holes": 1.616}, "r2scan_gap_at_one_k_point_ev": 2.423, "largest_force_left_ev_angstrom": 0.116, "structure_from_learned_potential": {"lattice_angstrom": [[9.567, 5.524, 0.0], [-9.567, 5.524, 0.0], [0.0, 0.0, 46.399]], "sites_fractional": [["Ga", 0.9946, 0.4944, 0.6045], ["Ga", 0.1628, 0.8238, 0.6052], ["Ga", 0.0011, 0.9966, 0.6059], ["Ga", 0.1607, 0.3264, 0.6073], ["Ga", 0.3305, 0.6593, 0.6037], ["Ga", 0.3337, 0.1623, 0.6057], ["Ga", 0.4953, 0.4947, 0.6034], ["Ga", 0.6677, 0.8269, 0.6053], ["Ga", 0.4966, 0.9911, 0.6047], ["Ga", 0.6653, 0.332, 0.6057], ["Ga", 0.8327, 0.6629, 0.6014], ["Ga", 0.8286, 0.1597, 0.6054], ["N", 0.1641, 0.6603, 0.5905], ["N", 0.3307, 0.9928, 0.5915], ["N", 0.1659, 0.164, 0.5921], ["N", 0.3257, 0.4905, 0.5911], ["N", 0.4996, 0.827, 0.591], ["N", 0.4978, 0.328, 0.5908], ["N", 0.6632, 0.6619, 0.5899], ["N", 0.834, 0.9961, 0.5916], ["N", 0.6629, 0.1618, 0.592], ["N", 0.8306, 0.494, 0.5897], ["N", 0.0019, 0.8328, 0.5907], ["N", 0.996, 0.3258, 0.5918], ["Ga", 0.1662, 0.6661, 0.5487], ["Ga", 0.333, 0.9992, 0.5492], ["Ga", 0.1667, 0.1668, 0.5496], ["Ga", 0.3317, 0.4982, 0.5489], ["Ga", 0.5002, 0.8327, 0.5489], ["Ga", 0.4999, 0.3323, 0.5489], ["Ga", 0.6658, 0.6664, 0.5483], ["Ga", 0.8337, 0.9996, 0.5492], ["Ga", 0.6664, 0.1664, 0.5493], ["Ga", 0.8329, 0.4985, 0.5482], ["Ga", 0.0011, 0.8343, 0.5486], ["Ga", 0.0, 0.3323, 0.5494], ["N", 0.0, 0.5, 0.5349], ["N", 0.1667, 0.8333, 0.5349], ["N", 0.0, 0.0, 0.5349], ["N", 0.1667, 0.3333, 0.5349], ["N", 0.3333, 0.6667, 0.5349], ["N", 0.3333, 0.1667, 0.5349], ["N", 0.5, 0.5, 0.5349], ["N", 0.6667, 0.8333, 0.5349], ["N", 0.5, 0.0, 0.5349], ["N", 0.6667, 0.3333, 0.5349], ["N", 0.8333, 0.6667, 0.5349], ["N", 0.8333, 0.1667, 0.5349], ["Ga", 0.0, 0.5, 0.4927], ["Ga", 0.1667, 0.8333, 0.4927], ["Ga", 0.0, 0.0, 0.4927], ["Ga", 0.1667, 0.3333, 0.4927], ["Ga", 0.3333, 0.6667, 0.4927], ["Ga", 0.3333, 0.1667, 0.4927], ["Ga", 0.5, 0.5, 0.4927], ["Ga", 0.6667, 0.8333, 0.4927], ["Ga", 0.5, 0.0, 0.4927], ["Ga", 0.6667, 0.3333, 0.4927], ["Ga", 0.8333, 0.6667, 0.4927], ["Ga", 0.8333, 0.1667, 0.4927], ["N", 0.1667, 0.6667, 0.479], ["N", 0.3333, 1.0, 0.479], ["N", 0.1667, 0.1667, 0.479], ["N", 0.3333, 0.5, 0.479], ["N", 0.5, 0.8333, 0.479], ["N", 0.5, 0.3333, 0.479], ["N", 0.6667, 0.6667, 0.479], ["N", 0.8333, 1.0, 0.479], ["N", 0.6667, 0.1667, 0.479], ["N", 0.8333, 0.5, 0.479], ["N", 0.0, 0.8333, 0.479], ["N", 1.0, 0.3333, 0.479], ["Ga", 0.1667, 0.6667, 0.4368], ["Ga", 0.3333, 1.0, 0.4368], ["Ga", 0.1667, 0.1667, 0.4368], ["Ga", 0.3333, 0.5, 0.4368], ["Ga", 0.5, 0.8333, 0.4368], ["Ga", 0.5, 0.3333, 0.4368], ["Ga", 0.6667, 0.6667, 0.4368], ["Ga", 0.8333, 1.0, 0.4368], ["Ga", 0.6667, 0.1667, 0.4368], ["Ga", 0.8333, 0.5, 0.4368], ["Ga", 0.0, 0.8333, 0.4368], ["Ga", 1.0, 0.3333, 0.4368], ["N", 0.0, 0.5, 0.423], ["N", 0.1667, 0.8333, 0.423], ["N", 0.0, 0.0, 0.423], ["N", 0.1667, 0.3333, 0.423], ["N", 0.3333, 0.6667, 0.423], ["N", 0.3333, 0.1667, 0.423], ["N", 0.5, 0.5, 0.423], ["N", 0.6667, 0.8333, 0.423], ["N", 0.5, 0.0, 0.423], ["N", 0.6667, 0.3333, 0.423], ["N", 0.8333, 0.6667, 0.423], ["N", 0.8333, 0.1667, 0.423], ["Ga", 0.0, 0.5, 0.3808], ["Ga", 0.1667, 0.8333, 0.3808], ["Ga", 0.0, 0.0, 0.3808], ["Ga", 0.1667, 0.3333, 0.3808], ["Ga", 0.3333, 0.6667, 0.3808], ["Ga", 0.3333, 0.1667, 0.3808], ["Ga", 0.5, 0.5, 0.3808], ["Ga", 0.6667, 0.8333, 0.3808], ["Ga", 0.5, 0.0, 0.3808], ["Ga", 0.6667, 0.3333, 0.3808], ["Ga", 0.8333, 0.6667, 0.3808], ["Ga", 0.8333, 0.1667, 0.3808], ["N", 0.1667, 0.6667, 0.367], ["N", 0.3333, 1.0, 0.367], ["N", 0.1667, 0.1667, 0.367], ["N", 0.3333, 0.5, 0.367], ["N", 0.5, 0.8333, 0.367], ["N", 0.5, 0.3333, 0.367], ["N", 0.6667, 0.6667, 0.367], ["N", 0.8333, 1.0, 0.367], ["N", 0.6667, 0.1667, 0.367], ["N", 0.8333, 0.5, 0.367], ["N", 0.0, 0.8333, 0.367], ["N", 1.0, 0.3333, 0.367], ["H", 0.3333, 1.0, 0.345], ["H", 0.1667, 0.1667, 0.345], ["H", 0.3333, 0.5, 0.345], ["H", 0.5, 0.8333, 0.345], ["H", 0.6667, 0.6667, 0.345], ["H", 0.6667, 0.1667, 0.345], ["H", 0.8333, 0.5, 0.345], ["H", 0.0, 0.8333, 0.345], ["H", 1.0, 0.3333, 0.345], ["Ga", 0.0006, 0.5054, 0.9989], ["Ga", 0.1703, 0.8369, 0.0005], ["Ga", 0.9998, 0.0087, 0.9989], ["Ga", 0.1658, 0.3378, 0.0005], ["Ga", 0.337, 0.671, 0.9996], ["Ga", 0.3307, 0.1677, 0.0005], ["Ga", 0.4973, 0.5015, 0.9998], ["Ga", 0.6687, 0.8393, 0.9993], ["Ga", 0.5026, 0.0068, 0.001], ["Ga", 0.6664, 0.3383, 0.9992], ["Ga", 0.8317, 0.6663, 0.9996], ["Ga", 0.8342, 0.1747, 0.0005], ["N", 0.1686, 0.6693, 0.0136], ["N", 0.3339, 0.0035, 0.0145], ["N", 0.1655, 0.17, 0.014], ["N", 0.3336, 0.5034, 0.014], ["N", 0.5025, 0.8381, 0.0137], ["N", 0.4987, 0.3357, 0.0135], ["N", 0.666, 0.6698, 0.0128], ["N", 0.8336, 0.0053, 0.0135], ["N", 0.6678, 0.1736, 0.0143], ["N", 0.8336, 0.5027, 0.0137], ["N", 0.9996, 0.838, 0.012], ["N", 0.0009, 0.3399, 0.0141], ["Ga", 0.1669, 0.6665, 0.0557], ["Ga", 0.3336, 0.0005, 0.0563], ["Ga", 0.1665, 0.167, 0.056], ["Ga", 0.3335, 0.5005, 0.056], ["Ga", 0.5004, 0.8337, 0.0558], ["Ga", 0.5002, 0.3336, 0.0557], ["Ga", 0.6666, 0.6671, 0.0555], ["Ga", 0.8335, 0.0006, 0.0557], ["Ga", 0.667, 0.1679, 0.0561], ["Ga", 0.8335, 0.5, 0.0558], ["Ga", 0.9999, 0.8342, 0.0552], ["Ga", 0.0002, 0.3345, 0.0559], ["N", 0.0, 0.5, 0.0698], ["N", 0.1667, 0.8333, 0.0698], ["N", 0.0, 0.0, 0.0698], ["N", 0.1667, 0.3333, 0.0698], ["N", 0.3333, 0.6667, 0.0698], ["N", 0.3333, 0.1667, 0.0698], ["N", 0.5, 0.5, 0.0698], ["N", 0.6667, 0.8333, 0.0698], ["N", 0.5, 0.0, 0.0698], ["N", 0.6667, 0.3333, 0.0698], ["N", 0.8333, 0.6667, 0.0698], ["N", 0.8333, 0.1667, 0.0698], ["Ga", 0.0, 0.5, 0.1119], ["Ga", 0.1667, 0.8333, 0.1119], ["Ga", 0.0, 0.0, 0.1119], ["Ga", 0.1667, 0.3333, 0.1119], ["Ga", 0.3333, 0.6667, 0.1119], ["Ga", 0.3333, 0.1667, 0.1119], ["Ga", 0.5, 0.5, 0.1119], ["Ga", 0.6667, 0.8333, 0.1119], ["Ga", 0.5, 0.0, 0.1119], ["Ga", 0.6667, 0.3333, 0.1119], ["Ga", 0.8333, 0.6667, 0.1119], ["Ga", 0.8333, 0.1667, 0.1119], ["N", 0.1667, 0.6667, 0.1257], ["N", 0.3333, 1.0, 0.1257], ["N", 0.1667, 0.1667, 0.1257], ["N", 0.3333, 0.5, 0.1257], ["N", 0.5, 0.8333, 0.1257], ["N", 0.5, 0.3333, 0.1257], ["N", 0.6667, 0.6667, 0.1257], ["N", 0.8333, 1.0, 0.1257], ["N", 0.6667, 0.1667, 0.1257], ["N", 0.8333, 0.5, 0.1257], ["N", 0.0, 0.8333, 0.1257], ["N", 1.0, 0.3333, 0.1257], ["Ga", 0.1667, 0.6667, 0.1679], ["Ga", 0.3333, 1.0, 0.1679], ["Ga", 0.1667, 0.1667, 0.1679], ["Ga", 0.3333, 0.5, 0.1679], ["Ga", 0.5, 0.8333, 0.1679], ["Ga", 0.5, 0.3333, 0.1679], ["Ga", 0.6667, 0.6667, 0.1679], ["Ga", 0.8333, 1.0, 0.1679], ["Ga", 0.6667, 0.1667, 0.1679], ["Ga", 0.8333, 0.5, 0.1679], ["Ga", 0.0, 0.8333, 0.1679], ["Ga", 1.0, 0.3333, 0.1679], ["N", 0.0, 0.5, 0.1817], ["N", 0.1667, 0.8333, 0.1817], ["N", 0.0, 0.0, 0.1817], ["N", 0.1667, 0.3333, 0.1817], ["N", 0.3333, 0.6667, 0.1817], ["N", 0.3333, 0.1667, 0.1817], ["N", 0.5, 0.5, 0.1817], ["N", 0.6667, 0.8333, 0.1817], ["N", 0.5, 0.0, 0.1817], ["N", 0.6667, 0.3333, 0.1817], ["N", 0.8333, 0.6667, 0.1817], ["N", 0.8333, 0.1667, 0.1817], ["Ga", 0.0, 0.5, 0.2239], ["Ga", 0.1667, 0.8333, 0.2239], ["Ga", 0.0, 0.0, 0.2239], ["Ga", 0.1667, 0.3333, 0.2239], ["Ga", 0.3333, 0.6667, 0.2239], ["Ga", 0.3333, 0.1667, 0.2239], ["Ga", 0.5, 0.5, 0.2239], ["Ga", 0.6667, 0.8333, 0.2239], ["Ga", 0.5, 0.0, 0.2239], ["Ga", 0.6667, 0.3333, 0.2239], ["Ga", 0.8333, 0.6667, 0.2239], ["Ga", 0.8333, 0.1667, 0.2239], ["N", 0.1667, 0.6667, 0.2377], ["N", 0.3333, 1.0, 0.2377], ["N", 0.1667, 0.1667, 0.2377], ["N", 0.3333, 0.5, 0.2377], ["N", 0.5, 0.8333, 0.2377], ["N", 0.5, 0.3333, 0.2377], ["N", 0.6667, 0.6667, 0.2377], ["N", 0.8333, 1.0, 0.2377], ["N", 0.6667, 0.1667, 0.2377], ["N", 0.8333, 0.5, 0.2377], ["N", 0.0, 0.8333, 0.2377], ["N", 1.0, 0.3333, 0.2377], ["H", 0.3333, 1.0, 0.2597], ["H", 0.1667, 0.1667, 0.2597], ["H", 0.3333, 0.5, 0.2597], ["H", 0.5, 0.8333, 0.2597], ["H", 0.6667, 0.6667, 0.2597], ["H", 0.6667, 0.1667, 0.2597], ["H", 0.8333, 0.5, 0.2597], ["H", 0.0, 0.8333, 0.2597], ["H", 1.0, 0.3333, 0.2597], ["La", 0.6528, 0.6624, 0.9296], ["La", 0.8647, 0.6735, 0.8586], ["O", 0.6221, 0.9269, 0.8156], ["O", 0.3578, 0.9926, 0.7438], ["O", 0.8145, 0.3346, 0.9101], ["O", 0.8505, 0.8509, 0.8941], ["O", 0.9547, 0.3793, 0.788], ["Mg", 0.6663, 0.7365, 0.7108], ["O", 0.185, 0.8402, 0.9607], ["O", 0.645, 0.1996, 0.7548], ["Mg", 0.1132, 0.3941, 0.8832], ["Mg", 0.3469, 0.0104, 0.941], ["O", 0.1988, 0.0255, 0.9054], ["O", 0.8366, 0.1916, 0.961], ["Mg", 0.7207, 0.3766, 0.7857], ["O", 0.8775, 0.514, 0.7463], ["O", 0.6118, 0.4496, 0.7595], ["O", 0.3525, 0.6758, 0.9597], ["O", 0.4878, 0.7361, 0.7002], ["Mg", 0.4256, 0.2513, 0.8239], ["O", 0.1664, 0.6891, 0.7474], ["La", 0.8423, 0.1417, 0.8097], ["O", 0.9983, 0.0288, 0.9582], ["O", 0.04, 0.7039, 0.902], ["O", 0.9073, 0.986, 0.8328], ["O", 0.1858, 0.5262, 0.9144], ["Mg", 0.481, 0.3204, 0.9422], ["O", 0.5224, 0.1287, 0.6954], ["O", 0.2621, 0.5344, 0.8581], ["Mg", 0.3483, 0.1118, 0.7112], ["Mg", 0.0032, 0.3508, 0.9406], ["O", 0.8322, 0.6609, 0.6403], ["O", 0.9996, 0.4901, 0.6435], ["O", 0.2518, 0.1847, 0.8477], ["Mg", 0.5058, 0.8577, 0.9419], ["O", 0.6588, 0.6861, 0.843], ["La", 0.1762, 0.4528, 0.8124], ["Mg", 0.8997, 0.9386, 0.7439], ["O", 0.1761, 0.5391, 0.6962], ["O", 0.349, 0.8512, 0.9153], ["Mg", 0.2052, 0.8671, 0.8855], ["O", 0.8466, 0.5874, 0.8026], ["O", 0.4921, 0.9788, 0.6457], ["O", 0.1601, 0.804, 0.6455], ["O", 0.8407, 0.9214, 0.702], ["Mg", 0.833, 0.4926, 0.936], ["O", 0.6736, 0.8363, 0.6449], ["Mg", 0.3085, 0.8067, 0.7764], ["La", 0.376, 0.3709, 0.7571], ["O", 0.8484, 0.2946, 0.6995], ["O", 0.1448, 0.3092, 0.6493], ["O", 0.3096, 0.2674, 0.7056], ["Mg", 0.6649, 0.5105, 0.6561], ["O", 0.6651, 0.1079, 0.8607], ["Mg", 0.3198, 0.6588, 0.7301], ["Mg", 0.0092, 0.591, 0.7828], ["O", 0.997, 0.2057, 0.9089], ["Mg", 0.6713, 0.1833, 0.9408], ["La", 0.9548, 0.7952, 0.6754], ["La", 0.3455, 0.4811, 0.6771], ["O", 0.8158, 0.1526, 0.6464], ["O", 0.0023, 0.516, 0.9588], ["La", 0.0943, 0.9988, 0.8003], ["O", 0.4077, 0.4832, 0.8085], ["O", 0.9877, 0.2694, 0.8519], ["O", 0.01, 0.8505, 0.7578], ["Mg", 0.6563, 0.3319, 0.8881], ["Mg", 0.8071, 0.6417, 0.7627], ["O", 0.1831, 0.6606, 0.8061], ["Mg", 0.5117, 0.0124, 0.8915], ["Mg", 0.5013, 0.8108, 0.6595], ["O", 0.4844, 0.4913, 0.9594], ["O", 0.9611, 0.0855, 0.7742], ["Mg", 0.1593, 0.8525, 0.7342], ["O", 0.5107, 0.0197, 0.9615], ["O", 0.578, 0.219, 0.8098], ["Mg", 0.1629, 0.6355, 0.6602], ["La", 0.0471, 0.076, 0.872], ["O", 0.1613, 0.3405, 0.9608], ["Mg", 0.1811, 0.6738, 0.9394], ["La", 0.692, 0.3781, 0.7162], ["Mg", 0.1772, 0.1541, 0.6648], ["O", 0.677, 0.8528, 0.9588], ["O", 0.334, 0.6545, 0.6438], ["La", 0.0067, 0.8416, 0.9346], ["O", 0.5221, 0.3306, 0.8609], ["O", 0.6605, 0.3442, 0.959], ["La", 0.4563, 0.4977, 0.8625], ["O", 0.3153, 0.1843, 0.7858], ["O", 0.9997, 0.9974, 0.6472], ["Mg", 0.9666, 0.3279, 0.6637], ["O", 0.4637, 0.7991, 0.7593], ["Mg", 0.36, 0.1998, 0.8868], ["O", 0.4931, 0.4939, 0.6429], ["O", 0.6756, 0.0158, 0.9128], ["Mg", 0.4508, 0.1149, 0.7774], ["O", 0.3732, 0.8802, 0.8612], ["O", 0.3201, 0.1602, 0.9604], ["O", 0.7175, 0.5276, 0.9012], ["Mg", 0.8289, 0.1987, 0.8865], ["Mg", 0.3198, 0.9776, 0.6603], ["Mg", 0.6461, 0.1672, 0.6607], ["La", 0.6799, 0.8816, 0.8658], ["Mg", 0.3158, 0.4937, 0.9399], ["O", 0.7058, 0.5903, 0.6956], ["Mg", 0.8322, 0.0362, 0.9399], ["O", 0.6649, 0.3385, 0.6456], ["O", 0.7207, 0.7602, 0.7532], ["Mg", 0.1751, 0.1925, 0.9397], ["Mg", 0.3253, 0.6896, 0.888], ["Mg", 0.233, 0.815, 0.8311], ["Mg", 0.8303, 0.9939, 0.6625], ["La", 0.5789, 0.7236, 0.7927], ["O", 0.8259, 0.6534, 0.9593], ["O", 0.2504, 0.481, 0.7541], ["O", 0.0916, 0.8532, 0.8472], ["O", 0.5001, 0.1713, 0.9111], ["La", 0.0179, 0.4111, 0.7354], ["O", 0.5065, 0.6966, 0.8964], ["O", 0.3191, 0.1389, 0.6448], ["O", 0.1871, 0.945, 0.6956], ["La", 0.5755, 0.0048, 0.7295], ["O", 0.3459, 0.955, 0.8038], ["O", 0.3392, 0.3393, 0.9114], ["Mg", 0.5207, 0.0298, 0.8292]]}, "structure_after_r2scan": {"lattice_angstrom": [[9.567, 5.524, 0.0], [-9.567, 5.524, 0.0], [0.0, 0.0, 46.399]], "sites_fractional": [["Ga", 0.9949, 0.4945, 0.6045], ["Ga", 0.1633, 0.8239, 0.605], ["Ga", 0.0019, 0.9973, 0.6057], ["Ga", 0.1614, 0.3267, 0.6072], ["Ga", 0.3312, 0.6596, 0.6036], ["Ga", 0.3343, 0.1628, 0.6055], ["Ga", 0.496, 0.4952, 0.6035], ["Ga", 0.6684, 0.8276, 0.6051], ["Ga", 0.4973, 0.9912, 0.6047], ["Ga", 0.666, 0.3328, 0.6056], ["Ga", 0.8335, 0.6636, 0.6016], ["Ga", 0.8296, 0.1604, 0.6054], ["N", 0.1645, 0.6603, 0.5905], ["N", 0.3313, 0.993, 0.5915], ["N", 0.1665, 0.1645, 0.592], ["N", 0.3265, 0.4909, 0.5911], ["N", 0.5003, 0.8274, 0.5909], ["N", 0.4986, 0.3287, 0.5908], ["N", 0.664, 0.6623, 0.5899], ["N", 0.8348, 0.9968, 0.5916], ["N", 0.6636, 0.1623, 0.592], ["N", 0.8313, 0.4949, 0.5898], ["N", 0.0025, 0.8333, 0.5908], ["N", 0.9969, 0.3263, 0.5917], ["Ga", 0.1663, 0.6661, 0.5487], ["Ga", 0.333, 0.9992, 0.5492], ["Ga", 0.1668, 0.167, 0.5495], ["Ga", 0.3318, 0.4981, 0.5489], ["Ga", 0.5003, 0.8328, 0.5489], ["Ga", 0.5, 0.3325, 0.549], ["Ga", 0.6659, 0.6664, 0.5484], ["Ga", 0.8338, 0.9997, 0.5492], ["Ga", 0.6664, 0.1665, 0.5494], ["Ga", 0.833, 0.4987, 0.5483], ["Ga", 0.0012, 0.8343, 0.5487], ["Ga", 0.0001, 0.3324, 0.5494], ["N", 0.0, 0.5, 0.5349], ["N", 0.1667, 0.8333, 0.5349], ["N", 0.0, 0.0, 0.5349], ["N", 0.1667, 0.3333, 0.5349], ["N", 0.3333, 0.6667, 0.5349], ["N", 0.3333, 0.1667, 0.5349], ["N", 0.5, 0.5, 0.5349], ["N", 0.6667, 0.8333, 0.5349], ["N", 0.5, 0.0, 0.5349], ["N", 0.6667, 0.3333, 0.5349], ["N", 0.8333, 0.6667, 0.5349], ["N", 0.8333, 0.1667, 0.5349], ["Ga", 0.0, 0.5, 0.4927], ["Ga", 0.1667, 0.8333, 0.4927], ["Ga", 0.0, 0.0, 0.4927], ["Ga", 0.1667, 0.3333, 0.4927], ["Ga", 0.3333, 0.6667, 0.4927], ["Ga", 0.3333, 0.1667, 0.4927], ["Ga", 0.5, 0.5, 0.4927], ["Ga", 0.6667, 0.8333, 0.4927], ["Ga", 0.5, 0.0, 0.4927], ["Ga", 0.6667, 0.3333, 0.4927], ["Ga", 0.8333, 0.6667, 0.4927], ["Ga", 0.8333, 0.1667, 0.4927], ["N", 0.1667, 0.6667, 0.479], ["N", 0.3333, 1.0, 0.479], ["N", 0.1667, 0.1667, 0.479], ["N", 0.3333, 0.5, 0.479], ["N", 0.5, 0.8333, 0.479], ["N", 0.5, 0.3333, 0.479], ["N", 0.6667, 0.6667, 0.479], ["N", 0.8333, 1.0, 0.479], ["N", 0.6667, 0.1667, 0.479], ["N", 0.8333, 0.5, 0.479], ["N", 0.0, 0.8333, 0.479], ["N", 1.0, 0.3333, 0.479], ["Ga", 0.1667, 0.6667, 0.4368], ["Ga", 0.3333, 1.0, 0.4368], ["Ga", 0.1667, 0.1667, 0.4368], ["Ga", 0.3333, 0.5, 0.4368], ["Ga", 0.5, 0.8333, 0.4368], ["Ga", 0.5, 0.3333, 0.4368], ["Ga", 0.6667, 0.6667, 0.4368], ["Ga", 0.8333, 1.0, 0.4368], ["Ga", 0.6667, 0.1667, 0.4368], ["Ga", 0.8333, 0.5, 0.4368], ["Ga", 0.0, 0.8333, 0.4368], ["Ga", 1.0, 0.3333, 0.4368], ["N", 0.0, 0.5, 0.423], ["N", 0.1667, 0.8333, 0.423], ["N", 0.0, 0.0, 0.423], ["N", 0.1667, 0.3333, 0.423], ["N", 0.3333, 0.6667, 0.423], ["N", 0.3333, 0.1667, 0.423], ["N", 0.5, 0.5, 0.423], ["N", 0.6667, 0.8333, 0.423], ["N", 0.5, 0.0, 0.423], ["N", 0.6667, 0.3333, 0.423], ["N", 0.8333, 0.6667, 0.423], ["N", 0.8333, 0.1667, 0.423], ["Ga", 0.0, 0.5, 0.3808], ["Ga", 0.1667, 0.8333, 0.3808], ["Ga", 0.0, 0.0, 0.3808], ["Ga", 0.1667, 0.3333, 0.3808], ["Ga", 0.3333, 0.6667, 0.3808], ["Ga", 0.3333, 0.1667, 0.3808], ["Ga", 0.5, 0.5, 0.3808], ["Ga", 0.6667, 0.8333, 0.3808], ["Ga", 0.5, 0.0, 0.3808], ["Ga", 0.6667, 0.3333, 0.3808], ["Ga", 0.8333, 0.6667, 0.3808], ["Ga", 0.8333, 0.1667, 0.3808], ["N", 0.1667, 0.6667, 0.367], ["N", 0.3333, 1.0, 0.367], ["N", 0.1667, 0.1667, 0.367], ["N", 0.3333, 0.5, 0.367], ["N", 0.5, 0.8333, 0.367], ["N", 0.5, 0.3333, 0.367], ["N", 0.6667, 0.6667, 0.367], ["N", 0.8333, 1.0, 0.367], ["N", 0.6667, 0.1667, 0.367], ["N", 0.8333, 0.5, 0.367], ["N", 0.0, 0.8333, 0.367], ["N", 1.0, 0.3333, 0.367], ["H", 0.3333, 1.0, 0.345], ["H", 0.1667, 0.1667, 0.345], ["H", 0.3333, 0.5, 0.345], ["H", 0.5, 0.8333, 0.345], ["H", 0.6667, 0.6667, 0.345], ["H", 0.6667, 0.1667, 0.345], ["H", 0.8333, 0.5, 0.345], ["H", 0.0, 0.8333, 0.345], ["H", 1.0, 0.3333, 0.345], ["Ga", 0.001, 0.506, 0.9991], ["Ga", 0.171, 0.8374, 0.0005], ["Ga", 0.0004, 0.0091, 0.9989], ["Ga", 0.1663, 0.3382, 0.0006], ["Ga", 0.338, 0.6717, 0.9996], ["Ga", 0.3313, 0.1681, 0.0005], ["Ga", 0.4978, 0.5018, 0.9999], ["Ga", 0.6694, 0.84, 0.9994], ["Ga", 0.5032, 0.0073, 0.001], ["Ga", 0.6668, 0.3386, 0.9993], ["Ga", 0.8323, 0.6668, 0.9997], ["Ga", 0.8348, 0.1753, 0.0006], ["N", 0.1695, 0.67, 0.0135], ["N", 0.3347, 0.0041, 0.0145], ["N", 0.1662, 0.1707, 0.014], ["N", 0.3342, 0.504, 0.014], ["N", 0.5032, 0.8389, 0.0138], ["N", 0.4993, 0.3361, 0.0136], ["N", 0.6666, 0.6703, 0.0128], ["N", 0.8346, 0.0062, 0.0135], ["N", 0.6684, 0.1741, 0.0143], ["N", 0.834, 0.5032, 0.0137], ["N", 0.0003, 0.8385, 0.0121], ["N", 0.0015, 0.3405, 0.0141], ["Ga", 0.167, 0.6665, 0.0556], ["Ga", 0.3337, 0.0006, 0.0562], ["Ga", 0.1665, 0.1671, 0.0559], ["Ga", 0.3335, 0.5005, 0.0559], ["Ga", 0.5004, 0.8339, 0.0558], ["Ga", 0.5002, 0.3337, 0.0557], ["Ga", 0.6666, 0.6671, 0.0554], ["Ga", 0.8335, 0.0008, 0.0557], ["Ga", 0.6671, 0.168, 0.056], ["Ga", 0.8335, 0.5, 0.0557], ["Ga", 0.9999, 0.8342, 0.0552], ["Ga", 0.0003, 0.3346, 0.0559], ["N", 0.0, 0.5, 0.0698], ["N", 0.1667, 0.8333, 0.0698], ["N", 0.0, 0.0, 0.0698], ["N", 0.1667, 0.3333, 0.0698], ["N", 0.3333, 0.6667, 0.0698], ["N", 0.3333, 0.1667, 0.0698], ["N", 0.5, 0.5, 0.0698], ["N", 0.6667, 0.8333, 0.0698], ["N", 0.5, 0.0, 0.0698], ["N", 0.6667, 0.3333, 0.0698], ["N", 0.8333, 0.6667, 0.0698], ["N", 0.8333, 0.1667, 0.0698], ["Ga", 0.0, 0.5, 0.1119], ["Ga", 0.1667, 0.8333, 0.1119], ["Ga", 0.0, 0.0, 0.1119], ["Ga", 0.1667, 0.3333, 0.1119], ["Ga", 0.3333, 0.6667, 0.1119], ["Ga", 0.3333, 0.1667, 0.1119], ["Ga", 0.5, 0.5, 0.1119], ["Ga", 0.6667, 0.8333, 0.1119], ["Ga", 0.5, 0.0, 0.1119], ["Ga", 0.6667, 0.3333, 0.1119], ["Ga", 0.8333, 0.6667, 0.1119], ["Ga", 0.8333, 0.1667, 0.1119], ["N", 0.1667, 0.6667, 0.1257], ["N", 0.3333, 1.0, 0.1257], ["N", 0.1667, 0.1667, 0.1257], ["N", 0.3333, 0.5, 0.1257], ["N", 0.5, 0.8333, 0.1257], ["N", 0.5, 0.3333, 0.1257], ["N", 0.6667, 0.6667, 0.1257], ["N", 0.8333, 1.0, 0.1257], ["N", 0.6667, 0.1667, 0.1257], ["N", 0.8333, 0.5, 0.1257], ["N", 0.0, 0.8333, 0.1257], ["N", 1.0, 0.3333, 0.1257], ["Ga", 0.1667, 0.6667, 0.1679], ["Ga", 0.3333, 1.0, 0.1679], ["Ga", 0.1667, 0.1667, 0.1679], ["Ga", 0.3333, 0.5, 0.1679], ["Ga", 0.5, 0.8333, 0.1679], ["Ga", 0.5, 0.3333, 0.1679], ["Ga", 0.6667, 0.6667, 0.1679], ["Ga", 0.8333, 1.0, 0.1679], ["Ga", 0.6667, 0.1667, 0.1679], ["Ga", 0.8333, 0.5, 0.1679], ["Ga", 0.0, 0.8333, 0.1679], ["Ga", 1.0, 0.3333, 0.1679], ["N", 0.0, 0.5, 0.1817], ["N", 0.1667, 0.8333, 0.1817], ["N", 0.0, 0.0, 0.1817], ["N", 0.1667, 0.3333, 0.1817], ["N", 0.3333, 0.6667, 0.1817], ["N", 0.3333, 0.1667, 0.1817], ["N", 0.5, 0.5, 0.1817], ["N", 0.6667, 0.8333, 0.1817], ["N", 0.5, 0.0, 0.1817], ["N", 0.6667, 0.3333, 0.1817], ["N", 0.8333, 0.6667, 0.1817], ["N", 0.8333, 0.1667, 0.1817], ["Ga", 0.0, 0.5, 0.2239], ["Ga", 0.1667, 0.8333, 0.2239], ["Ga", 0.0, 0.0, 0.2239], ["Ga", 0.1667, 0.3333, 0.2239], ["Ga", 0.3333, 0.6667, 0.2239], ["Ga", 0.3333, 0.1667, 0.2239], ["Ga", 0.5, 0.5, 0.2239], ["Ga", 0.6667, 0.8333, 0.2239], ["Ga", 0.5, 0.0, 0.2239], ["Ga", 0.6667, 0.3333, 0.2239], ["Ga", 0.8333, 0.6667, 0.2239], ["Ga", 0.8333, 0.1667, 0.2239], ["N", 0.1667, 0.6667, 0.2377], ["N", 0.3333, 1.0, 0.2377], ["N", 0.1667, 0.1667, 0.2377], ["N", 0.3333, 0.5, 0.2377], ["N", 0.5, 0.8333, 0.2377], ["N", 0.5, 0.3333, 0.2377], ["N", 0.6667, 0.6667, 0.2377], ["N", 0.8333, 1.0, 0.2377], ["N", 0.6667, 0.1667, 0.2377], ["N", 0.8333, 0.5, 0.2377], ["N", 0.0, 0.8333, 0.2377], ["N", 1.0, 0.3333, 0.2377], ["H", 0.3333, 1.0, 0.2597], ["H", 0.1667, 0.1667, 0.2597], ["H", 0.3333, 0.5, 0.2597], ["H", 0.5, 0.8333, 0.2597], ["H", 0.6667, 0.6667, 0.2597], ["H", 0.6667, 0.1667, 0.2597], ["H", 0.8333, 0.5, 0.2597], ["H", 0.0, 0.8333, 0.2597], ["H", 1.0, 0.3333, 0.2597], ["La", 0.6522, 0.663, 0.9298], ["La", 0.8668, 0.6772, 0.8581], ["O", 0.6227, 0.9288, 0.8156], ["O", 0.3606, 0.9942, 0.7436], ["O", 0.815, 0.335, 0.9104], ["O", 0.852, 0.853, 0.8942], ["O", 0.9569, 0.3823, 0.7885], ["Mg", 0.6682, 0.7362, 0.711], ["O", 0.1855, 0.8407, 0.9608], ["O", 0.649, 0.1999, 0.7551], ["Mg", 0.1144, 0.394, 0.8835], ["Mg", 0.3475, 0.0109, 0.941], ["O", 0.2005, 0.0276, 0.9054], ["O", 0.8374, 0.1924, 0.9611], ["Mg", 0.7238, 0.3775, 0.7858], ["O", 0.881, 0.5159, 0.7464], ["O", 0.6137, 0.4474, 0.7593], ["O", 0.3541, 0.6768, 0.9598], ["O", 0.4891, 0.7333, 0.7], ["Mg", 0.4266, 0.2555, 0.8236], ["O", 0.169, 0.6912, 0.7472], ["La", 0.8442, 0.1443, 0.8099], ["O", 0.999, 0.0288, 0.9583], ["O", 0.0415, 0.7057, 0.9013], ["O", 0.9092, 0.9868, 0.8326], ["O", 0.1853, 0.526, 0.9147], ["Mg", 0.4812, 0.3203, 0.9422], ["O", 0.5263, 0.1313, 0.6955], ["O", 0.2634, 0.5349, 0.8585], ["Mg", 0.3516, 0.1131, 0.7111], ["Mg", 0.0039, 0.3522, 0.9406], ["O", 0.8336, 0.6629, 0.6405], ["O", 0.0006, 0.4898, 0.6434], ["O", 0.2528, 0.1887, 0.8476], ["Mg", 0.5072, 0.8593, 0.9418], ["O", 0.6606, 0.6883, 0.8428], ["La", 0.1792, 0.4546, 0.8128], ["Mg", 0.8998, 0.9383, 0.7441], ["O", 0.1769, 0.539, 0.6959], ["O", 0.3494, 0.8521, 0.9153], ["Mg", 0.2073, 0.8695, 0.8854], ["O", 0.8501, 0.5906, 0.8028], ["O", 0.4933, 0.9794, 0.6457], ["O", 0.1613, 0.8044, 0.6454], ["O", 0.8411, 0.9225, 0.7021], ["Mg", 0.8325, 0.4924, 0.9363], ["O", 0.6749, 0.8389, 0.6447], ["Mg", 0.3118, 0.8092, 0.776], ["La", 0.378, 0.3715, 0.7573], ["O", 0.8516, 0.2946, 0.7], ["O", 0.1474, 0.3105, 0.6492], ["O", 0.3125, 0.2687, 0.7054], ["Mg", 0.6667, 0.5117, 0.6564], ["O", 0.6663, 0.1107, 0.8607], ["Mg", 0.3221, 0.6606, 0.73], ["Mg", 0.012, 0.5935, 0.7831], ["O", 0.9984, 0.207, 0.9092], ["Mg", 0.672, 0.1838, 0.9409], ["La", 0.9582, 0.7985, 0.6753], ["La", 0.3467, 0.4815, 0.6772], ["O", 0.8178, 0.1544, 0.6464], ["O", 0.0027, 0.5167, 0.9591], ["La", 0.0945, 0.9978, 0.8001], ["O", 0.4099, 0.4819, 0.8085], ["O", 0.9882, 0.2713, 0.852], ["O", 0.0112, 0.8508, 0.7575], ["Mg", 0.6577, 0.3329, 0.888], ["Mg", 0.8086, 0.6414, 0.7625], ["O", 0.1872, 0.6627, 0.806], ["Mg", 0.5131, 0.0142, 0.8916], ["Mg", 0.5023, 0.8107, 0.6595], ["O", 0.4846, 0.491, 0.9596], ["O", 0.9615, 0.0868, 0.7739], ["Mg", 0.1618, 0.8547, 0.7343], ["O", 0.5112, 0.0203, 0.9615], ["O", 0.5787, 0.2217, 0.8098], ["Mg", 0.1644, 0.6356, 0.66], ["La", 0.0495, 0.0786, 0.872], ["O", 0.1619, 0.341, 0.961], ["Mg", 0.1827, 0.6748, 0.9397], ["La", 0.6944, 0.3772, 0.7163], ["Mg", 0.1801, 0.1559, 0.6649], ["O", 0.6779, 0.854, 0.959], ["O", 0.3352, 0.6555, 0.6436], ["La", 0.0071, 0.8413, 0.9343], ["O", 0.5223, 0.3301, 0.8609], ["O", 0.6603, 0.344, 0.9592], ["La", 0.4595, 0.4988, 0.8628], ["O", 0.315, 0.1846, 0.7857], ["O", 0.0018, 0.9994, 0.6472], ["Mg", 0.9691, 0.3291, 0.6642], ["O", 0.4669, 0.8008, 0.7589], ["Mg", 0.3611, 0.2012, 0.8868], ["O", 0.4948, 0.4948, 0.643], ["O", 0.6761, 0.017, 0.9129], ["Mg", 0.4529, 0.1171, 0.7774], ["O", 0.376, 0.8818, 0.8612], ["O", 0.3208, 0.161, 0.9606], ["O", 0.7169, 0.5287, 0.9011], ["Mg", 0.8292, 0.1992, 0.8868], ["Mg", 0.3209, 0.9783, 0.6599], ["Mg", 0.6479, 0.1685, 0.6605], ["La", 0.6804, 0.8827, 0.8657], ["Mg", 0.3159, 0.4938, 0.9401], ["O", 0.7066, 0.5888, 0.6962], ["Mg", 0.8333, 0.0369, 0.9401], ["O", 0.6666, 0.34, 0.6455], ["O", 0.7218, 0.7596, 0.7533], ["Mg", 0.1757, 0.1932, 0.9398], ["Mg", 0.3249, 0.6894, 0.8883], ["Mg", 0.2363, 0.8171, 0.8311], ["Mg", 0.8318, 0.9952, 0.6624], ["La", 0.5808, 0.7247, 0.7929], ["O", 0.8266, 0.6538, 0.9594], ["O", 0.2543, 0.4828, 0.7536], ["O", 0.0941, 0.8555, 0.8469], ["O", 0.5013, 0.1728, 0.9112], ["La", 0.0205, 0.4136, 0.7359], ["O", 0.5071, 0.6986, 0.8966], ["O", 0.3197, 0.1389, 0.6445], ["O", 0.1894, 0.947, 0.6954], ["La", 0.5798, 0.0071, 0.7297], ["O", 0.3479, 0.9568, 0.8036], ["O", 0.3404, 0.3412, 0.9113], ["Mg", 0.5223, 0.0329, 0.8292]]}, "definitions": "The barrier for holes is the channel's valence edge less the insulator's, and that for electrons is the insulator's conduction edge less the channel's. By our own rule, the glass's valence edge passes over one filled level for every 20 anions, which in oxides usually puts it 0.2 to 0.7 eV under the highest, and with nitrogen can put it further. Its conduction edge passes over up to as many empty levels that are spread over fewer than ten atoms.", "run_times": ["r²SCAN and HSE06 on the channel's crystal (4 atoms): 11 s on 16 vCPUs (Intel Xeon).", "melt, quench and vibrations of the glass with PET-MAD, 6 runs (114 atoms): 1,351 to 1,488 s each on 4 vCPUs (Intel Xeon).", "r²SCAN relaxation of the glass in the DFT code, 6 runs (114 atoms): 117 to 315 s each on 16 vCPUs (AMD EPYC, Intel Xeon).", "levels of the glass in the DFT code, once with HSE06 and twice with dielectric-dependent PBE0, 6 runs (114 atoms): 293 to 577 s each on 16 vCPUs (AMD EPYC, Intel Xeon).", "melt and quench of the insulator on the channel with PET-MAD, 10 runs (293 atoms): 881 to 1,518 s each on 16 vCPUs (AMD EPYC, Intel Xeon).", "r²SCAN relaxation of the stack in the DFT code, 10 runs (383 atoms): 364 to 994 s each on 16 vCPUs (AMD EPYC, Intel Xeon)."]}